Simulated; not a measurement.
{"formula": "Dy2Pd2In", "space_group": "P4/mbm", "property": "optical response and colour of a metal", "method": {"name": "r²SCAN", "program": "our DFT code", "known_error": "In our tests on 21 metals, its reflectance near 633 nm missed the measured one by 4 percentage points in the median, but by 19 to 28 in copper, TiN and AuAl₂, and in an earlier test by 38 in VN."}, "notes": ["The spectrum is that of independent particles, without local fields or spin–orbit coupling. The free electrons' damping isn't calculated, but taken as 0.1 eV. The transitions between bands are smeared by 0.1 eV, and their lifetimes, which would smooth peaks and dips, are left out.", "A reflectance is a flat surface's at normal incidence, and the colour is that of its mirror reflection in daylight. They and ε are means over polarisations. The film is free-standing and has that mean ε, and the sunlight is AM1.5G. The sphere is far smaller than the wavelength, and a value for a range is a mean over photon energy.", "The 4f electrons of Dy are held in the core, so every transition from or to them is missing.", "The lowest plasmon is taken as the first energy at which ε₁ rises through zero with an ε₂ under 2, or under 5 if that zero is sharp. The strongest peak of energy loss can lie far higher. Over 8 eV ε₁ often grazes zero, so the plasmon can be many eV wide, and another zero could have counted. Its energy hasn't been tested against measurement.", "The remaining notes are on the crystal's structure and ground state.", "Dy is calculated as trivalent, with its 4f electrons held in the core, so their moment and levels are left out. Its PAW file is pslibrary's, regenerated with an added f projector that was set by agreement with VASP."], "caution": "The crystal's structure or ground state is in some doubt; see the notes after the results.", "structure": {"cell": {"a": 7.695, "c": 3.665}, "sites": [["Dy", "4g", 0.1741, 0.6741, 0], ["Pd", "4h", 0.3724, 0.8724, 0.5], ["In", "2b", 0, 0, 0.5]], "relaxed_in": "r²SCAN", "starting_structure": "a calculated one from the Materials Project"}, "values": {"unscreened_plasma_energy_of_free_electrons_eV": 3.82, "least_unscreened_plasma_energy_over_polarisations_eV": 3.48, "polarisation_of_plasmon_and_onset": "along c", "lowest_plasmon_eV": 12.8, "interband_onset_eV": null, "reflectance_percent": {"450 nm": 49, "550 nm": 47, "633 nm": 51, "650 nm": 53}, "permittivity_at_633_nm": {"ε1": -2.1, "ε2": 14}, "interband_ε2": {"0.5 eV": 73, "0.75 eV": 69, "1 eV": 37, "1.25 eV": 23, "1.5 eV": 16, "2 eV": 14, "3 eV": 11, "5 eV": 5.7}, "plasmonic_quality_−ε1/ε2_at_633_nm": 0.15, "colour_CIELAB": {"L*": 75, "a*": 3, "b*": 0, "C*": 3}, "sunlight_absorbed_by_an_opaque_piece_percent": 40, "daylight_through_a_10_nm_film_percent": 32, "width_of_hyperbolic_range_eV": 0.0, "absorption_of_a_small_sphere_in_water_um2_per_um3": {"400 to 700 nm": 19, "700 to 1350 nm": 6.4}, "mean_interband_ε2_from_800_to_2500_nm": 42}, "ground_state": {"method": "r²SCAN", "program": "our DFT code", "energy_above_hull_meV_per_atom": 0, "magnetic_order_without_4f_moments": "none"}, "notes_on_the_results": {"notes": ["The free electrons' plasma energy is 3.82 eV (3.5 across c and 4.4 along c). The plasmon is given for light polarised along c, where the crystal conducts best. That polarisation's ε₁ first rises through zero at 2.20 eV, but with an ε₂ of 10 that is too damped to count as a plasmon. The lowest zero that is sharp, or has little loss, is the plasmon at 12.80 eV.", "For light polarised along c, the ε₂ of the transitions between bands is already over 1 at 0.3 eV, the lowest energy that is looked at, so no onset is given. A clear window, in which it stays under 1 just above the plasmon, is looked for only where the plasmon lies under 5 eV.", "The absorption of a small sphere of it in water has no strong, clear peak between 0.5 and 5 eV, but rises to 92 μm² per μm³ by 5 eV. The sphere's plasmon needs ε₁ near −3.5 and a small ε₂.", "From 2.20 eV to 2.88 eV, ε₁ is negative for one polarisation and positive for another, and that is the widest of several such stretches. But to count as hyperbolic it has to be larger in size than ε₂ in both, and no such range is 0.05 eV wide. Within that stretch it comes nearest at 2.75 eV, where ε is −2.2 + 12i across c and 2.7 + 16i along c.", "The remaining notes are on the crystal's structure and ground state.", "Learned potentials relaxed some other structures of this formula and put them higher, and DFT didn't calculate them, so one may still be lower."]}, "run_times": {"this_property": ["Our DFT code, r²SCAN single point with independent-particle optics (10 atoms, 256 k-points, 102 empty bands): 30 min on 4 vCPUs (AMD EPYC)."]}}